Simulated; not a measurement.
{"formula": "Cu3In2GaSe6", "space_group": "C2", "property": "point defect", "of": {"defect": "In on Ga's site"}, "method": {"name": "r²SCAN supercell at one k-point, searched from several starting structures in PBEsol, corrected for its size, and set against HSE06's band edges", "program": "VASP 6.6.1, with our DFT code for the band edges and the permittivity, and pydefect 0.10.1 for the correction"}, "notes": ["Charges from +2 to −2 were calculated, in a supercell of 72 atoms whose images lie 11.5 Å apart. There, at one mean-value k-point, away from Γ, VASP relaxed 13 defect structures with PBEsol, and then, with r²SCAN, the best at each charge that the defect held. A relaxation stops, often at its first step in the second functional, once it is predicted to gain under 4 meV more in the first or 8 meV in the second, and that gain is counted. One that runs out of steps may have up to 50 meV left. The size correction (after Kumagai and Oba) uses a static permittivity of 11.7 to 12.3 by axis, from our DFT code's perturbation theory with r²SCAN. That functional gives this crystal a direct gap of only 0.20 eV, so the permittivity is a rough one, from a coarse k-mesh that avoids the points of high symmetry.", "An electron that might trap itself beside it wasn't sought. Only the nearest neighbours are listed, so longer bonds may be left out.", "The remaining notes are on the crystal's structure and ground state.", "r²SCAN puts Cu's and Ag's filled d levels too high, so such a compound's gap is typically 0.6 to 1.1 eV too narrow, and can close."], "structure": {"cell": {"a": 8.107, "b": 11.491, "c": 12.828, "beta": 108.41}, "sites": [["Cu", "2a", 0, 0, 0], ["Cu", "2b", 0, 0.2508, 0.5], ["Cu", "4c", 0.1661, 0.502, 0.3288], ["Cu", "4c", 0.1717, 0.7517, 0.8412], ["In", "2a", 0, 0.501, 0], ["In", "2b", 0, 0.7516, 0.5], ["In", "4c", 0.1656, 1.0014, 0.3295], ["Ga", "4c", 0.1659, 0.2509, 0.8318], ["Se", "4c", 0.0745, 0.6287, 0.6802], ["Se", "4c", 0.0765, 0.8686, 0.1552], ["Se", "4c", 0.089, 0.3692, 0.1752], ["Se", "4c", 0.0968, 0.1321, 0.6652], ["Se", "4c", 0.2306, 0.3798, 0.4897], ["Se", "4c", 0.2326, 0.1303, -0.0034]], "relaxed_in": "r²SCAN", "starting_structure": "a calculated one from the Materials Project"}, "values": {"host_band_gap_eV": 0.95, "stable_charges": [0], "transition_levels": [], "formation_energy_with_fermi_level_at_valence_band_top_eV": {"0": -0.01}, "formation_energy_with_fermi_level_in_mid_gap_eV": -0.01, "growth_for_these_energies": {"favours_the_defect": "most", "chemical_potentials_from_elements_at_0_K_eV": {"In": -0.49, "Ga": -0.55}, "in_equilibrium_with": ["solid CuGaSe₂ from the Materials Project", "solid CuInSe₂ from the Materials Project"]}}, "ground_state": {"method": "r²SCAN", "program": "our DFT code", "energy_above_hull_meV_per_atom": 4, "magnetic_order": "none"}, "notes_on_the_results": {"notes": ["Aligned by the mean electrostatic potential, HSE06's valence-band top lies 0.58 eV below r²SCAN's, and its conduction-band bottom 0.17 eV above r²SCAN's, whose gap is 0.20 eV with the supercell's settings. Unless it is said below, a deep level stays put while those edges move, so its depth changes by that edge's shift.", "The defect is neutral at every Fermi level, with no level in the gap.", "At a charge of 0, it has 4 Se at 2.61 Å, where Ga had 4 Se at 2.45 Å.", "These energies put the crystal 4 meV per atom above its competing phases of other formulas, which is within the functional's error, so it is taken as level with them, which narrows the chemical potentials' range or fixes them.", "When neutral it costs about nothing, so it mixes freely with the host."], "on_the_method": {"known_error": "This sort of defect wasn't checked systematically, but donors' levels deeper than 0.1 eV were 0.4 eV from measured ones on average, and anion vacancies' 0.6 eV; formation energies were 0.5 eV off for Schottky and Frenkel pairs, nearly all in halides, and a like calculation of neutral oxygen vacancies was 0.8 eV off."}}, "run_times": {"this_property": ["Our DFT code, r²SCAN single point (24 atoms, 18 k-points): 31 s on 4 vCPUs (AMD EPYC).", "Our DFT code, HSE06 single point, 2 runs (24 atoms, 30 k-points): 5.0 to 5.2 min each on 32 vCPUs (AMD EPYC).", "Our DFT code, HSE06 single point with band energies (24 atoms, 30 k-points, bands at 5 k-points): 8.4 min on 32 vCPUs (AMD EPYC).", "Our DFT code, r²SCAN single point with band energies (24 atoms, 45 k-points, bands at 4 k-points): 22 s on 16 vCPUs (AMD EPYC).", "Our DFT code, r²SCAN DFPT permittivity and Born charges with their ground state (24 atoms, 18 k-points): 20 min on 16 vCPUs (AMD EPYC).", "Our DFT code, r²SCAN DFPT Γ-point phonons with their ground state (24 atoms, 18 k-points): 3.8 min on 16 vCPUs (AMD EPYC).", "pydefect, finite-size charge corrections, 11 runs: 3 to 4 s each on 4 vCPUs (AMD EPYC), summing to 35 s.", "Its runs, timed or not, include those on the perfect crystal, and any on an element, but not those behind its hull of competing phases."]}}